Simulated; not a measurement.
{"formula": "TlBe2NpCl8", "space_group": "R-3", "property": "relaxed structure and formation energy", "method": {"name": "r²SCAN+rVV10", "program": "dft", "known_error": "On compounds of Pa to Cm in our tests, with or without rVV10, it missed over 50 measured formation enthalpies by 0.07 to 0.08 eV per atom and 147 volumes by 2.2% on average."}, "notes": ["A learned potential took the relaxation's first steps, and DFT finished it. No distortion of lower symmetry was looked for, except any that an order of spins or orbitals brings, so the crystal may be unstable against one.", "The values with spin–orbit coupling rest on a further run, with no atom moved and the spins started along c. All the others leave it out. With Pa to Cm we haven't tested the coupling's effect on the formation energy against measurement, and it can differ much between functionals and between programs.", "The hull is built from a list of measured and predicted phases of these elements, in the same method. Most of those were relaxed by a learned potential and then loosely by DFT, which in a few left the potential's cell as it was.", "In our tests the cohesive energies of Th to Cm missed by up to 1 eV per atom.", "Without spin–orbit coupling, which lowers free atoms of Tl, Pb, Bi and Po, the cohesive energy is too high.", "A label such as Cl1 counts that element's sites, in the structure's order.", "The formation energy is relative to hcp Tl, hcp Be, α-Np and Cl₂ molecules.", "Our list of phases has no other structure of this formula, so none was compared.", "A partly filled 5f shell has several states in r²SCAN, and a calculation can end in one that is up to 0.1 eV per atom above the lowest, with another gap and another ranking of the magnetic orders.", "The moments on neptunium are the spins alone, without the orbital moment, which opposes the spin and is usually as large or larger. The real moments on neptunium, and their order, may be quite different, or they may vanish.", "Neptunium has no stable isotope, so this crystal is radioactive.", "r²SCAN+rVV10 can choose the wrong magnetic order, or give one to a crystal that really has none."], "caution": "Some of these results are doubtful; see the notes after them.", "values": {"formation_energy_eV_per_atom": -1.855, "energy_above_hull_meV_per_atom": 62, "cohesive_energy_eV_per_atom": 3.98, "band_gap_eV": 1.91, "gap_is_direct": false, "least_direct_gap_eV": 1.92, "density_g_per_cm3": 4.21, "volume_Å3_per_atom": 24.4, "magnetic_order": "ferromagnetic", "kind_of_order_is_decided_in_this_method": false, "net_moment_μB_per_formula_unit": 4.0, "formation_energy_with_spin_orbit_eV_per_atom": -1.818, "band_gap_with_spin_orbit_eV": 1.86, "dimensions_of_bonding": 3, "is_polar": false, "nearest_neighbours_Å": {"Be–Cl": 1.93, "Np–Cl": 2.76, "Tl–Cl": 3.49}, "neighbours": {"Tl": "12 Cl (6 at 3.49 and 6 at 3.54 Å) [TlCl₁₂ cuboctahedron]", "Be": "4 Cl (1 at 1.93 and 3 at 2.06 Å) [BeCl₄ tetrahedron]", "Np": "6 Cl at 2.76 Å [NpCl₆ octahedron]", "Cl1": "1 Be at 1.93 Å and 3 Tl at 3.54 Å", "Cl2": "1 Be at 2.06 Å, 1 Np at 2.76 Å and 1 Tl at 3.49 Å"}, "lowest_mixture_of_other_formulas": [{"formula": "TlBeCl3", "space_group": "C2/m", "share_of_atoms": 0.417, "formation_energy_eV_per_atom": -1.55, "structure_is_from": "OQMD"}, {"formula": "NpCl3", "space_group": "P6_3/m", "share_of_atoms": 0.333, "formation_energy_eV_per_atom": -2.533, "structure_is_from": "the Materials Project"}, {"formula": "BeCl2", "space_group": "I4_1/acd", "share_of_atoms": 0.25, "formation_energy_eV_per_atom": -1.707, "structure_is_from": "the Materials Project"}], "energy_above_that_mixture_meV_per_atom": 62}, "structure": {"cell": {"a": 6.122, "c": 27.071}, "sites": [["Tl", "3a", 0, 0, 0], ["Be", "6c", 0, 0, 0.2563], ["Np", "3b", 0, 0, 0.5], ["Cl", "6c", 0, 0, 0.3276], ["Cl", "18f", 0.0205, 0.323, 0.7719]], "relaxed_in": "r²SCAN+rVV10", "before_relaxation": {"source": "a calculated one from the Alexandria database", "space_group": "R-3", "cell": {"a": 6.218, "c": 29.562}, "sites": [["Tl", "3a", 0, 0, 0], ["Be", "6c", 0, 0, 0.2491], ["Np", "3b", 0, 0, 0.5], ["Cl", "6c", 0, 0, 0.3149], ["Cl", "18f", 0.0065, 0.3142, 0.7759]]}}, "notes_on_the_results": {"notes": ["The lowest orders that were compared lie within 1 meV per magnetic atom of each other, so in this method the crystal would order only below about 10 K, if at all, unless other pairs of spins couple more strongly.", "Through its 12 Cl, Tl shares edges with 6 Tl and 6 Be, and corners with 6 Np. Through its 4 Cl, Be shares edges with 3 Tl, and corners with 3 Np. Through its 6 Cl, Np shares corners with 6 Tl and 6 Be.", "The magnetic order is undecided, since the lowest states are too close to rank with confidence.", "The band gap is indirect, from the zone-boundary point k = (0, 0, 1.5) to the zone-boundary point k = (0, 0.5, 1). Both edges of the gap belong to the majority spin. The least direct gap within one spin lies at the zone-boundary point k = (0, 0, 1.5). r²SCAN puts the filled 5f levels of neptunium too high and the empty ones too low, so the real gap may be much wider than r²SCAN's, as it was by 1.5 to 2 eV in our tests of three dioxides. Here k is in the reciprocal axes of the conventional cell."]}, "run_times": {"relaxation_and_ground_state": ["The learned potential PET-OMat, first guess at the structure, which DFT may not use (12 atoms): 8 s on 4 vCPUs (AMD EPYC).", "r²SCAN+rVV10 single point, 3 runs (12 atoms, spin-polarised): from 37 s (25 k-points, light settings) to 1.8 min (32 k-points) on 4 vCPUs (Intel Xeon), summing to 3.3 min.", "r²SCAN+rVV10 single point, 8 runs (spin-polarised, light settings): from 15 s (12 atoms, 64 k-points) to 1.8 min (24 atoms, 64 k-points) on 16 vCPUs (Intel Xeon), summing to 4.8 min.", "r²SCAN+rVV10 relaxation, 5 runs (spin-polarised): from 44 s (12 atoms, 200 k-points, 2 steps) to 3.8 min (24 atoms, 100 k-points, 2 steps) on 16 vCPUs, summing to 9.2 min.", "r²SCAN+rVV10 single point with band energies, 2 runs (12 atoms, 200 k-points, spin-polarised): 40 s (bands at 28 k-points) and 65 s (bands at 51 k-points) on 16 vCPUs (Intel Xeon).", "r²SCAN+rVV10 single point with band energies (12 atoms, 25 k-points, bands at 14 k-points, spin-polarised): 1.9 min on 4 vCPUs (Intel Xeon).", "r²SCAN+rVV10+SOC single point with band energies (12 atoms, 25 k-points, bands at 14 k-points): 74 s on 16 vCPUs (Intel Xeon).", "Together these used 4.9 vCPU-hours."]}}